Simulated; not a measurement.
{"formula": "GaAl3Sb4", "space_group": "P-43m", "property": "Seebeck coefficient against doping and temperature", "of": {"carriers": "holes"}, "method": {"name": "Boltzmann equation at a constant relaxation time, on r²SCAN's bands with spin–orbit coupling and without rVV10", "program": "The DFT code and BoltzTraP2 26.3.1", "known_error": "In our tests on 18 doped crystals with gaps under 1 eV in r²SCAN, it missed 76 measured coefficients by 24 μV/K in the median, and nine in ten by under 100."}, "notes": ["BoltzTraP2 interpolated the bands from 79 k-points that symmetry leaves distinct, and misses further points near the edges by about 1 meV.", "The undoped values hang on the gap, and the coefficient above all on the assumption that electrons and holes have the same relaxation time. At 300 and 600 K they hold only for a perfect crystal, since a real one's defects can outnumber so few carriers. At 300 K the coefficient can be tens of μV/K off, since the sums count no state over 18 kT from the Fermi level.", "Each mass is that of one parabolic band with as many holes and the same conductivity or Seebeck coefficient. Those are of the holes alone, and count the undoped crystal's own among them.", "While one sign of carrier conducts, the coefficient depends on how the relaxation time changes with energy, and not on its length. The second set of values has scattering in proportion to the density of states, which in doped crystals missed measurements by more, nearly always falling short, and sometimes had the wrong sign.", "Doping only moves the Fermi level in the static crystal's bands, which is crude at 10²¹ per cm³. Phonon drag and polarons are left out, and whether the crystal can be so doped or so heated isn't calculated.", "The remaining notes are on the crystal's structure and ground state.", "Without spin–orbit coupling, a narrow gap in r²SCAN+rVV10 of a compound of Sb, Te, Hg or Tl can be too wide as well as too narrow.", "With spin–orbit coupling a gap in r²SCAN+rVV10 is usually too narrow, so it needn't be nearer the real one than the gap without."], "caution": "Some of these results are doubtful; see the notes after them.", "structure": {"cell": {"a": 6.146}, "sites": [["Ga", "1a", 0, 0, 0], ["Al", "3c", 0, 0.5, 0.5], ["Sb", "4e", 0.2494, 0.2494, 0.2494]], "relaxed_in": "r²SCAN+rVV10", "starting_structure": "an ordered model of a disordered alloy, made by putting other elements into a structure from the Materials Project or the Crystallography Open Database and relaxing it with the learned potential PET-OMat"}, "values": {"net_doping_per_cm3": [1e+18, 1e+19, 1e+20, 1e+21], "seebeck_coefficient_microvolt_per_K": {"300 K": [423, 231, 84, 26], "600 K": [517, 327, 153, 55], "900 K": [224, 382, 206, 85]}, "seebeck_coefficient_with_scattering_by_density_of_states_microvolt_per_K": {"300 K": [365, 179, 45, 2], "600 K": [415, 263, 95, 11], "900 K": [-244, 265, 136, 26]}, "conductivity_over_relaxation_time_1e18_per_ohm_m_s": {"300 K": [0.078, 0.77, 7.0, 51], "600 K": [0.072, 0.71, 6.6, 50], "900 K": [0.12, 0.66, 6.3, 50]}, "undoped_seebeck_coefficient_microvolt_per_K": {"300 K": -435, "600 K": -206, "900 K": -126}, "undoped_seebeck_coefficient_with_scattering_by_density_of_states_microvolt_per_K": {"300 K": -945, "600 K": -488, "900 K": -325}, "undoped_conductivity_over_relaxation_time_1e18_per_ohm_m_s": {"300 K": 1.2e-05, "600 K": 0.0098, "900 K": 0.12}, "undoped_carriers_of_each_sign_per_cm3": {"300 K": 43000000000000.0, "600 K": 4e+16, "900 K": 5.6e+17}, "fermi_level_below_the_valence_band_top_eV": {"300 K": [-0.06, 0.01, 0.12, 0.44], "600 K": [-0.18, -0.06, 0.1, 0.43], "900 K": [-0.31, -0.15, 0.06, 0.42]}, "conductivity_mass_in_electron_masses": {"300 K": [0.36, 0.37, 0.4, 0.55], "600 K": [0.4, 0.4, 0.42, 0.56], "900 K": [0.43, 0.43, 0.45, 0.57]}, "seebeck_mass_in_electron_masses": {"300 K": [0.58, 0.58, 0.63, 0.88], "600 K": [0.63, 0.63, 0.68, 0.93], "900 K": [0.69, 0.69, 0.73, 0.99]}, "highest_power_factor_over_relaxation_time_1e10_W_per_m_K2_s": {"300 K": 5.2, "600 K": 16, "900 K": 36}, "doping_at_that_power_factor_per_cm3": {"300 K": 4e+19, "600 K": 2e+20, "900 K": 1e+21}, "seebeck_coefficient_at_that_power_factor_microvolt_per_K": {"300 K": 128, "600 K": 105, "900 K": 85}, "with_a_coefficient_of_at_least_100_microvolt_per_K": {"highest_power_factor_over_relaxation_time_1e10_W_per_m_K2_s": {"900 K": 34}, "doping_at_that_power_factor_per_cm3": {"900 K": 6e+20}, "seebeck_coefficient_at_that_power_factor_microvolt_per_K": {"900 K": 101}}, "gap_of_these_bands_eV": 0.59}, "ground_state": {"method": "r²SCAN+rVV10", "program": "dft", "energy_above_hull_meV_per_atom": 2, "magnetic_order": "none"}, "notes_on_the_results": {"notes": ["The undoped crystal's own electrons and holes change the coefficient by 10 μV/K or more up to 10¹⁸ per cm³ at 900 K, and the second set's often at heavier doping and lower temperature too. Those values hang on the gap, and on giving electrons and holes the same relaxation time. r²SCAN usually makes a gap too narrow. HSE06 gives these bands a gap of 0.90 eV.", "The bands have a gap of 0.59 eV, against a gap of 0.79 eV without spin–orbit coupling.", "Within 0.3 eV of their top, the valence bands have maxima at Γ (one valley, shared by 2 bands).", "The highest power factor is sought among the dopings of 10¹⁷ to 10²¹ per cm³ that give the coefficient the carriers' own sign, and leave the Fermi level within 0.5 eV of the gap. At 900 K it is still rising at one of those limits. At 900 K its coefficient is under 100 μV/K in size, so the carriers' own conduction of heat would leave a poor thermoelectric."]}, "run_times": {"this_property": ["r²SCAN single point, 2 runs (8 atoms): 5 s (54 k-points) and 8 s (256 k-points) on 4 vCPUs (AMD EPYC).", "r²SCAN single point with band energies, 2 runs (8 atoms, 5×5×5 k-mesh): 6 s (bands at 4 k-points) and 11 s (bands at 36 k-points) on 4 vCPUs (AMD EPYC).", "r²SCAN+SOC single point with band energies, 3 runs (8 atoms, 5×5×5 k-mesh): from 10 s (bands at 19 k-points) to 21 s (bands at 54 k-points) on 16 vCPUs (AMD EPYC), summing to 43 s.", "r²SCAN+SOC single point with band energies (8 atoms, 5×5×5 k-mesh, bands at 4 k-points): 16 s on 4 vCPUs (AMD EPYC).", "BoltzTraP2, band interpolation and Boltzmann transport (8 atoms, 22 bands, 79 irreducible k-points): 11 s on 4 vCPUs (AMD EPYC).", "BoltzTraP2, band interpolation and search for valleys (8 atoms, 22 bands, 79 irreducible k-points): 6 s on 4 vCPUs (AMD EPYC).", "Together these used 16 vCPU-minutes."]}}